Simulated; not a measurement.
{"material": "amorphous Si₆₄Mg₃₆ oxide", "family": "silicate glasses and oxynitrides", "design": {"base": "Si", "second": "Mg", "second_percent": 36, "third": null, "third_percent": 0, "fourth": null, "fourth_percent": 0, "nitrogen": 0}, "nominal_atomic_percent": {"Mg": 13.64, "O": 62.12, "Si": 24.24}, "method": "One cell of this glass, which learned potentials quenched from the melt and DFT then relaxed. One cell's values scatter about the glass's. Springs kept the hot anions from pairing. So fast a quench leaves more disorder than a real glass has, and the composition may really crystallise or unmix. VASP then calculated the cells in r²SCAN+rVV10 at one k-point, without spin. A cell counts as relaxed if no force is over 0.15 eV/Å. A learned potential proposes how the ions follow a strain or a field, and directions in which it slides are pinned. That can leave one cell's modulus a fifth too high. The moduli are Voigt's averages, an upper bound. Neighbours are counted within 1.32 times the cation's usual distance to its three nearest anions, and their means are over the cations. The mean bond length averages each kind of bond's median. The formation energy is from the elements' crystals and molecules, whose runs had their own cutoff and k-meshes, with no correction. The electrons' responses are plain r²SCAN's. The spectrum is of independent electrons on a finer mesh, with the empty bands raised by HSE06's shift. Tauc's line is fitted where α is 30,000 to 200,000 per cm, and no gap is given where it ends well below the cells' lowest transitions. The index is at 633 nm, from ε∞ in a finite field, with that spectrum's dispersion.", "check_against_measurements": {"summary": "Against measurements on dense films and bulk glasses of oxides and oxynitrides, this method's mean error, and its root-mean-square error in a change, were: density 1% low and 5% (45 cases); Young's modulus 18% low and 21% (29 cases); index 1% high and 3% (34 cases); dielectric constant κ 3% low and 37% (76 cases); Tauc gap 13% low and 23% (31 cases, and 1 with no value). Over amorphous materials of all sorts, they were 1% high and 2% for 50 bond lengths, and 1% high and 13% for 53 coordination numbers. No formation energy or thermal conductivity was compared.", "properties": {"density": {"bar": "met", "least_change_taken_as_resolved": "12%"}, "Young's modulus": {"bar": "missed, with an error in a change of 21% (23% among films), against a bar of 11% and 64% for predicting no change", "least_change_taken_as_resolved": "26%"}, "refractive index": {"bar": "missed, with an error in a change of 4.1% among films, against a bar of 3.5% and 19% for predicting no change", "least_change_taken_as_resolved": "7%"}, "dielectric constant κ": {"bar": "missed, with an error in a change of 37% (45% among films), against a bar of 15% and 90% for predicting no change", "least_change_taken_as_resolved": "57%"}, "Tauc gap": {"bar": "missed, with an error in a change of 23%, against a bar of 9% and 39% for predicting no change", "least_change_taken_as_resolved": "26%"}, "mean bond length": {"bar": "missed, with an error in a change of 2.7% among films, against a bar of 2% and 22% for predicting no change", "least_change_taken_as_resolved": "4%"}, "mean coordination number": {"bar": "missed, with an error in a change of 13% (15% among films), against a bar of 10% and 69% for predicting no change", "least_change_taken_as_resolved": "17%"}}}, "atoms_in_the_cell": {"Mg": 13, "O": 61, "Si": 24}, "density_g_per_cm3": 2.624, "youngs_modulus_gpa": 87.735, "mean_coordination": 4.27, "mean_bond_length_angstrom": 1.78, "formation_energy_ev_per_atom": -2.974, "static_dielectric_constant": 6.038, "refractive_index": 1.556, "tauc_gap_ev": 6.259, "bulk_modulus_gpa": 60.821, "shear_modulus_gpa": 34.827, "electronic_dielectric_constant": 2.391, "hse06_gap_between_levels_at_gamma_ev": 5.683, "failures": [], "structure_from_the_learned_potential": {"cubic_cell_side_angstrom": 10.779, "positions_angstrom": {"Mg": [[2.369, 0.818, 9.278], [2.604, 9.839, 6.431], [5.057, 1.212, 1.651], [9.961, 0.514, 10.601], [0.054, 3.74, 10.661], [2.787, 2.063, 4.267], [1.118, 8.36, 0.851], [3.051, 5.134, 5.967], [4.018, 9.604, 0.174], [10.671, 7.201, 9.308], [7.429, 4.959, 2.743], [10.118, 6.047, 2.548], [4.69, 6.464, 4.064]], "O": [[4.478, 7.793, 9.734], [9.747, 9.714, 3.698], [2.636, 6.382, 4.491], [0.935, 7.325, 2.539], [8.377, 6.204, 1.561], [0.152, 7.575, 4.875], [8.242, 8.845, 1.71], [5.41, 4.957, 2.973], [8.44, 8.536, 5.526], [9.265, 8.171, 8.441], [7.95, 2.152, 7.938], [3.328, 0.838, 0.557], [0.913, 10.708, 0.45], [6.101, 9.983, 5.424], [6.004, 6.036, 8.438], [9.981, 7.762, 0.252], [2.896, 8.093, 7.323], [7.002, 1.508, 0.66], [4.52, 10.382, 3.261], [1.804, 4.493, 7.56], [7.665, 10.065, 7.508], [1.489, 0.409, 7.535], [1.374, 3.351, 3.898], [4.916, 5.853, 5.958], [7.097, 10.476, 3.221], [4.925, 3.297, 0.825], [5.606, 2.014, 6.867], [5.568, 5.581, 0.042], [6.033, 0.771, 9.134], [9.424, 2.389, 0.095], [7.165, 7.598, 10.399], [1.751, 7.769, 9.784], [7.563, 5.693, 6.345], [1.313, 2.394, 1.45], [0.316, 4.652, 1.641], [3.615, 4.441, 9.497], [10.224, 5.427, 6.512], [3.45, 0.748, 5.751], [2.378, 8.959, 4.288], [2.904, 8.983, 1.659], [8.032, 3.194, 2.36], [6.272, 7.921, 6.878], [1.489, 2.757, 9.629], [10.301, 3.141, 7.772], [10.687, 5.255, 9.214], [5.724, 10.201, 0.625], [10.001, 10.694, 8.601], [8.151, 10.248, 10.083], [3.224, 9.877, 9.213], [0.049, 9.637, 6.192], [9.816, 1.152, 6.294], [3.548, 3.293, 5.703], [8.924, 5.517, 4.073], [2.114, 0.411, 2.901], [5.662, 8.052, 3.626], [9.098, 0.628, 1.827], [4.323, 2.413, 3.045], [2.93, 4.476, 2.077], [8.672, 3.459, 5.706], [5.997, 3.371, 9.201], [3.379, 2.239, 8.09]], "Si": [[3.007, 9.803, 3.027], [5.83, 6.845, 9.829], [8.427, 7.566, 0.725], [1.557, 7.469, 4.015], [5.86, 9.6, 3.856], [1.456, 3.781, 2.382], [8.404, 2.107, 1.323], [9.951, 8.853, 5.068], [6.382, 2.104, 8.269], [10.767, 0.165, 7.152], [0.122, 4.633, 7.756], [8.864, 5.084, 5.602], [3.021, 8.297, 8.895], [7.131, 9.123, 6.311], [9.119, 2.481, 6.886], [8.557, 10.093, 2.648], [1.894, 0.905, 1.313], [4.016, 2.032, 6.551], [8.723, 9.615, 8.638], [4.414, 3.854, 2.326], [6.725, 0.208, 10.475], [5.048, 4.164, 10.236], [6.161, 6.313, 6.85], [2.547, 3.516, 8.72]]}}, "structure_relaxed_by_dft": {"cubic_cell_side_angstrom": 10.756, "positions_angstrom": {"Mg": [[2.349, 0.813, 9.255], [2.617, 9.815, 6.413], [5.042, 1.207, 1.653], [9.944, 0.521, 10.571], [0.053, 3.736, 10.64], [2.766, 2.055, 4.268], [1.116, 8.328, 0.838], [3.046, 5.13, 5.955], [4.0, 9.587, 0.163], [10.644, 7.173, 9.28], [7.408, 4.959, 2.746], [10.082, 6.04, 2.533], [4.677, 6.456, 4.058]], "O": [[4.464, 7.777, 9.711], [9.742, 9.699, 3.692], [2.634, 6.363, 4.473], [0.926, 7.31, 2.53], [8.344, 6.196, 1.554], [0.142, 7.542, 4.867], [8.227, 8.836, 1.707], [5.397, 4.945, 2.98], [8.398, 8.516, 5.499], [9.242, 8.145, 8.413], [7.95, 2.143, 7.94], [3.328, 0.833, 0.556], [0.915, 10.689, 0.432], [6.068, 9.975, 5.42], [5.99, 6.011, 8.43], [9.963, 7.749, 0.247], [2.892, 8.058, 7.286], [6.989, 1.502, 0.67], [4.507, 10.364, 3.247], [1.814, 4.481, 7.55], [7.652, 10.056, 7.492], [1.494, 0.423, 7.492], [1.358, 3.352, 3.9], [4.909, 5.838, 5.946], [7.091, 10.466, 3.224], [4.923, 3.283, 0.837], [5.613, 2.021, 6.852], [5.561, 5.576, 0.059], [6.017, 0.758, 9.123], [9.404, 2.393, 0.084], [7.149, 7.603, 10.368], [1.741, 7.743, 9.752], [7.556, 5.702, 6.344], [1.309, 2.398, 1.444], [0.307, 4.651, 1.633], [3.618, 4.426, 9.487], [10.209, 5.409, 6.499], [3.461, 0.737, 5.735], [2.365, 8.939, 4.282], [2.889, 8.965, 1.648], [8.02, 3.204, 2.362], [6.247, 7.917, 6.892], [1.485, 2.743, 9.61], [10.306, 3.11, 7.728], [10.661, 5.228, 9.195], [5.709, 10.165, 0.638], [9.993, 10.67, 8.584], [8.145, 10.232, 10.066], [3.209, 9.853, 9.176], [0.035, 9.597, 6.19], [9.772, 1.129, 6.262], [3.536, 3.288, 5.692], [8.9, 5.522, 4.064], [2.101, 0.413, 2.896], [5.656, 8.039, 3.625], [9.092, 0.637, 1.822], [4.297, 2.4, 3.046], [2.92, 4.473, 2.072], [8.637, 3.456, 5.695], [6.003, 3.362, 9.195], [3.387, 2.225, 8.076]], "Si": [[2.994, 9.782, 3.018], [5.818, 6.834, 9.814], [8.406, 7.559, 0.72], [1.548, 7.449, 4.009], [5.847, 9.593, 3.849], [1.443, 3.779, 2.38], [8.393, 2.115, 1.323], [9.92, 8.822, 5.058], [6.379, 2.092, 8.263], [10.744, 0.163, 7.126], [0.132, 4.609, 7.734], [8.845, 5.08, 5.593], [3.014, 8.267, 8.862], [7.103, 9.112, 6.302], [9.096, 2.467, 6.862], [8.55, 10.083, 2.645], [1.888, 0.909, 1.308], [4.023, 2.027, 6.533], [8.709, 9.595, 8.62], [4.4, 3.844, 2.332], [6.712, 0.198, 10.467], [5.052, 4.154, 10.226], [6.148, 6.306, 6.844], [2.554, 3.5, 8.707]]}}, "run_times": ["melt and quench on the learned potential PET-MAD-S 1.6 (with VASP's single points, to correct its pressure), 6 runs (98 to 100 atoms): 4,746 to 7,143 s each on 4 vCPUs (AMD EPYC).", "r²SCAN+rVV10 relaxation in VASP, 6 runs (98 to 100 atoms): 171 to 819 s each on 16 vCPUs (AMD EPYC, Intel Xeon).", "r²SCAN response to a field in VASP, 4 runs (98 to 100 atoms): 760 to 1,241 s each on 16 vCPUs (AMD EPYC).", "r²SCAN response to a field in VASP (again, by damped steps, as the Born charges had missed their sum rule) (100 atoms): 1,289 s on 16 vCPUs (AMD EPYC).", "r²SCAN+rVV10 force constants in VASP, 4 runs (98 to 100 atoms): 394 to 648 s each on 16 vCPUs (AMD EPYC, Intel Xeon).", "r²SCAN+rVV10 elastic constants in VASP, 6 runs (98 to 100 atoms): 573 to 1,010 s each on 16 vCPUs (AMD EPYC, Intel Xeon).", "HSE06 levels in VASP, 4 runs (98 to 100 atoms): 91 to 187 s each on 16 vCPUs (AMD EPYC, Intel Xeon).", "r²SCAN optical spectrum in VASP, 4 runs (98 to 100 atoms): 299 to 657 s each on 16 vCPUs (AMD EPYC, Intel Xeon)."]}